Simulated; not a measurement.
{"formula": "Ti4RuRh3", "space_group": "P4/mmm", "property": "vacancy", "of": {"defect": "Rh vacancy", "charge": 0}, "method": {"name": "r²SCAN supercell, relaxed in a fixed cell", "program": "dft", "known_error": "In 25 pure metals the vacancy's energy was 0.3 eV from the measured one on average and up to 1.1 eV off; no alloy or metallic compound was checked, and of magnetic compounds only two oxides, whose O vacancies were 0.3 and 0.9 eV too high."}, "notes": ["An element's sites are numbered in the order in which the structure lists them."], "values": {"formation_energy_with_its_atom_put_in_its_element_eV": null, "element_as": null, "change_of_net_moment_muB": null}, "structure": {"cell": {"a": 3.118, "c": 12.057}, "sites": [["Ti", "2g", 0, 0, 0.124], ["Ti", "2g", 0, 0, 0.3751], ["Ru", "1c", 0.5, 0.5, 0], ["Rh", "1d", 0.5, 0.5, 0.5], ["Rh", "2h", 0.5, 0.5, 0.2511]], "relaxed_in": "r²SCAN", "starting_structure": "a calculated one from the Alexandria database"}, "ground_state": {"method": "r²SCAN", "program": "dft", "energy_above_hull_meV_per_atom": 31, "magnetic_order": "none"}, "notes_on_the_results": {"notes": ["Its energy isn't settled. It changes the moments of atoms over 5.0 Å away by up to 0.6 μB, so either its own holes or electrons have settled far from it, or the whole supercell has turned magnetic. In a supercell of 72 atoms that repeats every 9.4 Å, the calculation gave 1.62 eV for the vacancy on Rh2, against fcc Rh (space group Fm-3m). The cell's net moment changed by 2.19 μB. A lone vacancy's energy in this crystal may be very different, so nothing here counts as a value. A learned potential (PET-OMat) gave DFT its first guess."]}, "run_times": {"this_property": ["The learned potential PET-OMat, relaxations of a supercell with a vacancy (71 atoms, 2 defect positions): 48 s on 16 vCPUs (AMD EPYC).", "r²SCAN relaxation in a fixed cell, 4 runs (3×3×3 k-mesh): from 7.6 min (71 atoms, 5 steps) to 22 min (71 atoms, 8 steps) on 16 vCPUs, summing to 61 min.", "r²SCAN single point, 8 runs (71 atoms): from 36 s (3×3×3 k-mesh) to 21 min (150 k-points, spin-polarised) on 16 vCPUs, summing to 51 min.", "r²SCAN single point, 2 runs (8 atoms): 4 s (243 k-points) and 18 s (1,350 k-points) on 4 vCPUs (AMD EPYC).", "Together these used 30 vCPU-hours.", "Its runs, timed or not, include those on the perfect crystal, but not any shared ones behind its element's energy."]}}